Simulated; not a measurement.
{"property": "adsorption energy", "adsorbate": "MgCp2", "adsorbate_name": "bis(cyclopentadienyl)magnesium", "adsorbate_formula": "C10H10Mg", "surface": "bare Cu₂O(111)", "series": ["Adsorption of the compounds MCp2 on bare Cu₂O(111), changing the central atom M", "Adsorption of MgCp2 on bare oxides, changing the oxide"], "definition": "The energy of the slab with one adsorbate, less those of the relaxed clean slab and the free adsorbate, so that a negative one means binding. It has no zero-point, thermal or spin–orbit term.", "method": "Plane-wave PAW DFT, with a dipole correction and Gaussian smearing of 0.01 eV, extrapolated to none. r²SCAN+rVV10 relaxed the slabs at a cutoff of 570 eV with the Γ point. rev-vdW-DF2, RPBE-D3, HSE06-D3 and ωB97M-V are self-consistent single points on those structures, at 510 eV (570 for ωB97M-V). D3 is the dftd3 library's, with zero damping for RPBE and Becke–Johnson damping for HSE06. The free adsorbate is in a box, at Γ, relaxed from a conformer that the learned potential OrbMol chose. The DFT code's cutoffs are the middle of a smooth edge, and its single points have its search for lower electronic states. The slab's runs have no spin, and that with the adsorbate was tested for a magnetic state.", "slab": "The slab was cut from the bulk crystal, with 4 trilayers, of which the lowest 2 are held. Its back is bare and relaxed. Its cell has 32 O and 64 Cu, and one adsorbate on one side, which is 0.81 per nm².", "search": "The learned potential PET-MAD with D3 and another learned potential proposed poses from 240 starts and 48 further moves. DFT took a few steps in 14 trials, and went on to relax 5. The search was for the whole molecule, and didn't look for its reactions, whose products may lie much lower. A further search with PET-MAD, from 80 more starts, let the molecule's ligands slip on its metal, and DFT's trials include its best whole poses. Starts were put in contact, so a barrier may lie between the gas and a structure here.", "known_errors": "Against 25 measured energies of small molecules on bare MgO, TiO₂ and ZnO, r²SCAN+rVV10 passed our check. It missed them by 0.12 eV on average (20% of their mean), always binding too strongly, and changes between like cases by 0.08 eV (23%). The other methods' errors in the energies were 9% in rev-vdW-DF2, 17% in RPBE-D3, 24% in HSE06-D3 and 19% in ωB97M-V. None of those adsorbates had Mg, so this case counts as unchecked. In 76 adsorptions of molecules on silicon and, less often, its oxide and nitride, mostly weak ones, the mean differences from our values corrected to CCSD(T) were 8% (0.05 eV) for r²SCAN+rVV10, 10% for rev-vdW-DF2, 12% for ωB97M-V, 15% for RPBE-D3 and 17% for HSE06-D3. In 70 random cases, two searches that were at least as thorough as this one differed by over 0.05 eV in five (by up to 1.2 eV, or about 50%), and in a sixth only one of them found a minimum with the molecule whole. So a lower structure is missed in a few per cent or more. In 25 cases, 1.3 to 2 times the area moved the energy by 0.02 eV on average (1%), and 0.19 at most. In 27 cases on nine crystalline faces, a slab half as thick again moved it by 0.01 eV on average (1%) and 0.08 at most, but on rutile TiO₂(110) the thickness moved it by up to 0.3 eV (12%).", "notes": ["A ligand has slipped or loosened, so that 3 of the molecule's 10 Mg–C bonds are still near a normal length.", "This is the stoichiometric face, whose singly bonded Cu have sunk sideways, 1.6 Å from their sites, and move easily. A face without them may be more stable, and wasn't tried.", "Relaxed again without the adsorbate, the slab ended 0.12 eV below its first form in r²SCAN+rVV10, and the energies count from that lower one. The search was then made again on the lowered slab, and its counts are of that second one."], "doubts": ["Some of these results are doubtful; see the notes after them."], "adsorption_energy_eV": {"r²SCAN+rVV10": -2.67, "rev-vdW-DF2": -2.38, "RPBE-D3": -3.12}, "in_r²SCAN+rVV10": {"geometry": {"about": "A bond here is a distance within 0.4 Å of the sum of two covalent radii, or 0.3 Å with H.", "binding": "Its Mg is bonded to 2 O of the surface; 2 of its C are each bonded to 1 Cu of the surface. Within the adsorbate 5 Mg–C bonds opened. Within the slab 1 Cu–O bond opened.", "bonds_to_the_surface": {"adsorbate Mg (which had bonds to 10 C) to surface O (which had bonds to 4 Cu)": {"ang": [1.95], "bond_index_ICOBI": [0.16]}, "adsorbate Mg (which had bonds to 10 C) to surface O (which had bonds to 3 Cu)": {"ang": [1.95], "bond_index_ICOBI": [0.18]}, "adsorbate C (which had bonds to 2 C, 1 H and 1 Mg) to surface Cu (which had bonds to 1 O)": {"ang": [1.99, 1.99], "bond_index_ICOBI": [0.35, 0.35]}}, "height_of_its_lowest_Mg_over_the_outermost_O_ang": 1.54, "its_most_changed_bonds_free_and_adsorbed_ang": {"Mg–C": [[2.322, 3.455], [2.322, 3.435], [2.322, 3.422], [2.322, 3.216]], "C–C": [[1.418, 1.38], [1.418, 1.385], [1.418, 1.445], [1.418, 1.392]], "C–H": [[1.08, 1.093], [1.08, 1.093], [1.08, 1.085], [1.08, 1.083]]}, "largest_move_in_the_slab_but_for_H_ang": {"O": 1.27}, "shortest_distance_to_its_periodic_images_ang": 3.01}, "parts_of_the_energy_eV": {"straining_the_slab": 2.18, "straining_the_adsorbate": 3.37, "between_its_periodic_images_without_the_slab": 0.0, "joining_the_two_in_those_shapes": -8.22}, "rVV10's_term_within_the_whole_eV": -0.75, "bader_charges_e": {"net_on_the_adsorbate's_atoms": 0.56, "at_its_closest_bonds_before_and_after": {"surface O (which had bonds to 4 Cu)": [-1.14, -1.24], "adsorbate Mg (which had bonds to 10 C)": [1.71, 1.73], "surface O (which had bonds to 3 Cu)": [-1.07, -1.28], "adsorbate C (which had bonds to 2 C, 1 H and 1 Mg)": [-0.2, -0.21]}}, "dipole_of_the_free_adsorbate_debye": 0.0, "shift_of_the_vacuum_level_on_adsorption_eV": -0.4, "other_relaxed_structures": [{"binding": "Its Mg is bonded to 1 O of the surface; 3 of its C are each bonded to 1 Cu of the surface; 1 of its H is bonded to 1 Cu of the surface. Within the adsorbate 3 Mg–C bonds opened.", "closest_bonds": ["adsorbate Mg (which had bonds to 10 C) to surface O (which had bonds to 3 Cu), 1.92 Å", "adsorbate C (which had bonds to 2 C, 1 H and 1 Mg) to surface Cu (which had bonds to 1 O), 2.02 Å"], "energy_from_the_same_zero_eV": -2.55}], "structure": {"about": "In Å, from the slab's nearest atom, with z along the outward normal.", "cell_ang": [[11.965, 0.0, 0.0], [-5.982, 10.362, 0.0], [0.0, 0.0, 30.0]], "adsorbate": ["Mg -1.49 0.57 1.12", "C 0.40 1.70 2.80", "C -0.94 2.18 2.66", "C -0.93 3.24 1.74", "C 0.42 3.42 1.28", "C 1.22 2.46 1.99", "H 0.72 0.90 3.45", "H -1.79 1.90 3.28", "H -1.77 3.88 1.49", "H 0.78 4.42 1.03", "H 2.30 2.37 1.91", "C -3.17 -0.66 2.54", "C -3.89 -1.49 1.69", "C -3.02 -2.53 1.21", "C -1.74 -2.30 1.82", "C -1.82 -1.17 2.62", "H -3.57 0.18 3.08", "H -4.95 -1.41 1.48", "H -3.39 -3.53 1.00", "H -0.87 -2.95 1.72", "H -1.05 -0.80 3.28"], "nearest_atoms_of_the_slab": ["O 0.00 0.00 0.00", "O -2.59 1.03 -0.44", "Cu -2.76 -2.27 -0.74", "Cu 0.41 3.05 -0.68", "O 0.46 6.15 -0.53", "O 3.40 1.23 -0.13", "Cu -3.96 -4.94 -1.11", "O 0.50 -3.49 -0.62", "Cu -1.03 0.32 -1.61", "Cu 1.69 0.65 -0.24", "Cu -5.55 -2.50 -1.08", "Cu -2.81 2.76 -0.99", "Cu 0.26 -1.70 -0.66", "O -5.71 -0.68 -1.27", "Cu -1.07 5.37 -1.07", "Cu -4.17 0.25 -0.86", "O -2.74 4.59 -1.26", "Cu 3.66 2.84 -0.91", "Cu -0.89 -4.53 -1.10", "O -2.29 -5.72 -1.26", "Cu -7.20 0.29 -0.81", "O -2.57 -2.13 -2.62", "O 0.46 2.86 -2.56", "Cu 0.66 -0.73 -3.01"]}}, "orbital_levels_from_the_vacuum_eV": {"about": "A thin slab's edges differ from a thick crystal's, and may be those of either face. An empty level within 1.2 eV of the vacuum is left out.", "r²SCAN+rVV10": {"free_adsorbate": {"highest_filled": -5.53}, "clean_slab_on_the_mesh": {"highest_filled": -5.03, "lowest_empty": -4.17}, "with_the_adsorbate_on_the_mesh": {"highest_filled": -4.58, "lowest_empty": -3.92, "shares_of_those_on_the_adsorbate": [0.02, 0.01]}}, "HSE06": {"free_adsorbate": {"highest_filled": -5.96}, "clean_slab_on_the_mesh": {"highest_filled": -5.62, "lowest_empty": -3.61}, "with_the_adsorbate_on_the_mesh": {"highest_filled": -5.27, "lowest_empty": -3.77, "shares_of_those_on_the_adsorbate": [0.04, 0.02]}}}, "notes_on_the_results": {"doubts": ["It counts as whole, but has 7 Mg–C bonds stretched by over 18%, and so has gone part of the way to a reaction."]}, "runs_below": "They are those on the slab with its adsorbate, and any that ran out of memory. The references' had like inputs, and are left out with their warnings. The first steps were stopped after six on purpose, which the DFT code can call a failure.", "run_times": ["relaxations with a learned potential, and not DFT, 2 runs (117 atoms): 36 to 49 s each on one shared H100.", "search for poses with the learned potential PET-MAD-S 1.6.0 and D3, 4 runs (117 atoms): 1,266 to 2,049 s each on 16 vCPUs (AMD EPYC, Intel Xeon).", "r²SCAN+rVV10 first steps from several poses in the DFT code, 8 runs (117 atoms): 285 to 1,680 s each on 8 vCPUs (AMD EPYC, Intel Xeon).", "r²SCAN+rVV10 relaxation, 11 runs (117 atoms): 242 to 1,585 s each on 8 vCPUs (AMD EPYC, Intel Xeon).", "r²SCAN+rVV10 single point, 3 runs (117 atoms): 1,089 to 1,291 s each on 8 vCPUs (Intel Xeon).", "rev-vdW-DF2 and RPBE single points (117 atoms): 117 s on 8 vCPUs (Intel Xeon).", "HSE06 single point (117 atoms): 1,073 s on 8 vCPUs (Intel Xeon).", "run in the DFT code that needed more memory: 1,499 s on 8 vCPUs (Intel Xeon).", "ωB97M-V single point (117 atoms): 1,787 s on 16 vCPUs (Intel Xeon)."]}